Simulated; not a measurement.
{"formula": "Sr6CaZr(BO3)6", "space_group": "R-3", "property": "point defect", "of": {"defect": "Si on B's site"}, "method": {"name": "r²SCAN supercell at one k-point, searched from several starting structures in PBEsol, corrected for its size, and set against HSE06's band edges", "program": "VASP 6.6.1, with our DFT code for the band edges and the permittivity, and pydefect 0.10.1 for the correction"}, "notes": ["Charges from +1 to −3 were calculated, in a supercell of 128 atoms whose images lie 12.3 Å apart. There, at one mean-value k-point, away from Γ, VASP relaxed 19 defect structures with PBEsol, and then, with r²SCAN, the best at each charge that the defect held. A relaxation stops, often at its first step in the second functional, once it is predicted to gain under 4 meV more in the first or 8 meV in the second, and that gain is counted. One that runs out of steps may have up to 50 meV left. The size correction (after Kumagai and Oba) uses a static permittivity of 11.7 to 12.0 by axis.", "Only the nearest neighbours are listed, so longer bonds may be left out.", "The remaining notes are on the crystal's structure and ground state.", "The gap in r²SCAN is typically 20 to 30% too narrow, by our tests."], "caution": "Some of these results are doubtful; see the notes after them.", "values": {"stable_charges": null, "transition_levels": null, "formation_energy_with_fermi_level_at_valence_band_top_eV": null, "formation_energy_with_fermi_level_in_mid_gap_eV": null}, "structure": {"cell": {"a": 12.298, "c": 9.349}, "sites": [["Sr", "18f", 0.0365, 0.4664, 0.3133], ["Ca", "3a", 0, 0, 0], ["Zr", "3b", 0, 0, 0.5], ["B", "18f", 0.0598, 0.1968, 0.2371], ["O", "18f", 0.006, 0.264, 0.1906], ["O", "18f", 0.0353, 0.8673, 0.1531], ["O", "18f", 0.0449, 0.1601, 0.3819]], "relaxed_in": "r²SCAN", "starting_structure": "a calculated one from the Materials Cloud three-dimensional crystals database, as copied in the data set Massive Atomic Diversity"}, "ground_state": {"method": "r²SCAN", "program": "our DFT code", "energy_above_hull_meV_per_atom": 0, "magnetic_order": "none"}, "notes_on_the_results": {"notes": ["The band edges are HSE06's, by our DFT code, 6.1 eV apart. Aligned by the mean electrostatic potential, HSE06's valence-band top lies 0.84 eV below r²SCAN's, and its conduction-band bottom 0.39 eV above r²SCAN's, whose gap is 4.85 eV with the supercell's settings. Unless it is said below, a deep level stays put while those edges move, so its depth changes by that edge's shift.", "The defect's levels aren't settled, since at a charge of −3 a run didn't finish or didn't settle.", "The study goes on without counting those runs of the defect, so none of the numbers below is settled. As the Fermi level rises through the gap, the defect's charge goes from +1 to −1, then −2. (+1/−1) lies 4.69 eV above the valence-band top and 1.39 eV below the conduction-band bottom. It takes more than one electron at once (negative U), and there the charge 0 lies 0.46 eV higher. (−1/−2) lies 5.71 eV above the valence-band top and 0.37 eV below the conduction-band bottom. A missing state could only deepen the donor level.", "At a charge of +1, it has 4 O at 1.59 to 1.72 Å, where B had 3 O at 1.36 to 1.41 Å, and lies 0.5 Å off the site, and 2 O atoms have moved 0.6 to 0.7 Å towards the defect's site. At a charge of −1, it has 3 O at 1.66 Å, where B had 3 O at 1.36 to 1.41 Å, and lies 0.4 Å off the site, and one O atom has moved 0.9 Å off its site. At a charge of −2, with one unpaired electron and 79% of the atoms' spin on one Zr, it has 3 O at 1.67 Å, where B had 3 O at 1.36 to 1.41 Å, and lies 0.4 Å off the site, and one O atom has moved 1.0 Å off its site.", "Formation energy, not settled: 0.40 eV with the Fermi level in mid-gap (−2.64 eV at the valence-band top and 0.30 eV at the conduction-band bottom), under the conditions of growth that favour the defect most, with chemical potentials, counted from the elements at 0 K, of −0.85 eV for Si and −0.35 eV for B, in equilibrium with solid Sr₃(BO₃)₂ from the Materials Project, solid Sr₂Zr₇O₁₆ from the Materials Project, solid ZrB₂ from the Materials Project, solid Ca₃(BO₃)₂ from the Materials Project and solid SrSiO₃ from the Materials Project. Where the energy is below zero, the defect would form until it had moved the Fermi level.", "At a charge of −1 the defect can capture a hole from the valence-band top, which frees 4.24 eV. Its luminescence isn't settled, since its levels aren't, so these numbers are only for information. The atoms then move, by 9.9 amu^½ Å in mass-weighted distance, and give 1.74 eV to phonons, so the emission peaks at 2.50 eV. Of that relaxation, 0.39 eV is the correction for the cell's size, mostly for the ions' polarisation beyond it. The motion and its forces are only those within the cell. By the forces that set off that motion, the phonons' mean energy is 65 meV, and so the Huang–Rhys factor is 27. That makes the band 0.79 eV wide at half its height in the cold, and 0.86 eV at 300 K. The two states' parabolas cross 0.89 eV up, which is the classical barrier to capture without light. Any error in HSE06's gap passes into these energies. This capture is at the level (0/−1), 4.24 eV above the valence-band top and 1.84 eV below the conduction-band bottom. That isn't among the levels above, since the state at a charge of 0 misses being stable by 0.46 eV where it comes nearest. In that state, with one unpaired electron and 90% of the atoms' spin on one Zr, it has 4 O at 1.60 to 1.72 Å, where B had 3 O at 1.36 to 1.41 Å, and lies 0.4 Å off the site, and 2 O atoms have moved 0.8 Å towards the defect's site.", "At a charge of −3 at least one starting structure didn't settle, or rearranged the whole cell, and is left out."], "on_the_method": {"known_error": "Twenty donors' levels were 0.15 eV from measured ones on average, but the seven deeper than 0.1 eV were 0.4 off and the worst 1.4; formation energies were 0.5 eV off for Schottky and Frenkel pairs, nearly all in halides, and a like calculation of neutral oxygen vacancies was 0.8 eV off."}}, "run_times": {"this_property": ["Our DFT code, r²SCAN single point (32 atoms, 3×3×3 k-mesh): 9 s on 4 vCPUs (Intel Xeon 6975P-C).", "Our DFT code, HSE06 single point with band energies (32 atoms, 3×3×3 k-mesh, bands at 1 k-point): 1.8 min on 16 vCPUs (AMD EPYC).", "Our DFT code, r²SCAN single point with band energies (32 atoms, 54 k-points, bands at 4 k-points): 10 s on 16 vCPUs (AMD EPYC).", "Our DFT code, r²SCAN DFPT Γ-point phonons, permittivity and Born charges with their ground state (32 atoms, 3×3×3 k-mesh, further k-points of its own for the field's response): 59 s on 16 vCPUs (AMD EPYC).", "pydefect, finite-size charge corrections, 20 runs: 2 to 4 s each on 4 vCPUs, summing to 54 s.", "Its runs, timed or not, include those on the perfect crystal, and any on an element, but not those behind its hull of competing phases."]}}